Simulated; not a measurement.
{"property": "core-level binding energies and their shifts (XPS)", "surface": "bare Al(111)", "species": "What this step leaves on the surface.", "step": "Dissociative adsorption, on bare Al(111): Cu(acac)₂ dissociates at its bond to acac", "equation": "Cu(acac)₂ → Cu(acac)* + acac*", "notation": "A star marks what is bound to the surface. acac is acetylacetonato.", "molecules": ["Cu(acac)₂, bis(acetylacetonato)copper"], "structure_from": "r²SCAN+rVV10 in our DFT code relaxed it, after a search with a learned potential. In that functional the step's energy is -3.42 eV, where a negative one is downhill. That doesn't show that the step occurs, and the product may have lower forms.", "series": ["Core levels after a step on several surfaces: Cu(acac)₂ dissociates at its bond to acac, changing the surface"], "slab": "The slab was cut from the bulk crystal, with 4 atomic layers. The lowest 2 are held at the bulk's places. Here its cell has 64 Al, Cu, 10 C, 4 O and 14 H in all, on 1.10 nm², which makes 0.91 of the added species per nm².", "definition": "A binding energy is the energy that takes one electron out of that atom's core shell, with the other electrons relaxed and the nuclei held, as in the main line of an X-ray photoelectron spectrum (XPS). It counts from the Fermi level. For a shift from a gas, the clean face's work function is added. A shift is this line less the other, so that a positive one is a higher binding energy. Its initial-state part is the change in the depth of the shell's Kohn–Sham level without a hole, and its final-state part is the rest, which is negative where the hole is better screened. Satellites, multiplets and vibrations are left out.", "method": "Plane-wave PAW DFT in VASP 6.6.1, in r²SCAN, RPBE and PBEsol, all on that one structure, with a cutoff of 450 eV, real-space projectors, Gaussian smearing of 0.15 eV, a Γ-centred 3×3 mesh, and the Coulomb kernel cut off across the vacuum. The PAW files are Al_GW, Cu, C, O and H. Each energy is the difference of two self-consistent total energies, with and without the hole (ΔSCF). The hole is spherical and has no spin, and the rest of the core is frozen. The runs have no spin. The electron goes to the Fermi level. Our own classical correction, for a charge and its mirror image with the calculated dipole, takes out the repulsion of the hole's periodic images. Charges are Bader's, from critic2, and count the hole's own. They're only a rough guide to a shift, since a hole makes its atom's basin swell, and the border between two atoms of one element moves easily. So a species' gain of Bader electrons overstates what the hole draws from the slab, most of all where its atom is bonded to the surface. A bond here is a distance within about 0.4 Å of the sum of two covalent radii.", "scale": "The calculation gives only differences, so each functional is made to match one measured line of each element, which no shift depends on: Cu 2p3/2 at 932.7 eV from the Fermi level in copper (as given by the X-Ray Data Booklet); O 1s at 539.9 eV in H2O gas (as given by Ozaki et al., 2016); C 1s at 290.84 eV in CH4 gas (as given by Wang and Chong, 2025); Al 2p3/2 at 72.7 eV from the Fermi level in aluminium (as given by Preobrajenski et al., 2021).", "known_errors": "Our lab check was on faces of metals, clean and with atoms or small molecules. r²SCAN missed 19 measured shifts of the substrate's own top atoms by 0.07 eV on average, or 20% of their mean size (RPBE by 0.06 eV and PBEsol by 0.06 eV), and by 0.1 at most, and had the right sign in 15 of the 15 of 0.2 eV or more. It missed 34 binding energies by 0.20 eV on average, or 0.05% (RPBE by 0.26 eV and PBEsol by 0.27 eV), and by 0.7 at most. In a change of those from one species or surface to another it missed by 0.29 eV, or 23% of the changes' mean size. That met our own marks. It had no case like this one, with such a species on this sort of substrate, so these values' errors may be larger. A transition metal's own line in a compound is less sure: r²SCAN missed 6 measured shifts of Ti, Cr, Fe and Co between gases by 0.45 eV on average, or 18% (HSE06 by 0.30 eV). The scale of Cu is set in a metallic crystal, and carries over to other materials less well. On such scales r²SCAN's binding energies of gases were off from measurements by -0.1 to +0.1 eV for Sn, -1.2 to -0.3 eV for Ti, -1.1 to -0.3 eV for Cr, +0.3 to +0.4 eV for Fe and +0.2 to +0.9 eV for Co (at most 0.3%), and no other element was tested. A distance between such a line and another element's has that error too, and shifts between like compounds should be surer. On the molecules by which we chose the PAW files, r²SCAN's shifts differed on average from those of all-electron PySCF, whose whole core relaxes, by 0.09 eV for Cu (16%; 3 molecules; 0.10 eV in the final-state part alone), 0.03 eV for O (2%; 8 molecules; 0.05 eV in the final-state part alone), 0.05 eV for C (1%; 10 molecules; 0.03 eV in the final-state part alone) and 0.15 eV for Al (6%; 6 molecules; 0.09 eV in the final-state part alone). In tests on Al, Cu or Ru, a line moved by 0.02 eV on average and 0.07 at most with the holes twice as far apart, at the same coverage (6 holes, in PBEsol); by 0.01 eV on average and 0.02 at most with a finer k-mesh (6 holes, in PBEsol); by 0.04 eV on average and 0.14 at most with a cutoff of 600 eV and exact projectors (6 holes, in r²SCAN). At the top of a tall species the holes' distance moved one by 0.11 eV. No thicker slab of a metal was tested. No shift of a surface species from a free molecule was checked against measurements, and such a one also has the error of the face's vacuum level. The lines are for this coverage, and include the field of the species in the other cells. In three PBEsol tests outside metals, a quarter of the coverage moved a line by 0.14 to 0.37 eV, or 14 to 27% of the species' change to the vacuum level. A line also depends on its structure: bonds 0.02 Å shorter moved one molecule's Hf 4f by 0.22 eV.", "not_calculated": "The lines of 2 further sorts of atom in or beside the species.", "substrate": {"about": "Its own lines are of a hole in a supercell of 64 atoms of the bulk crystal, at the slab's calculated lattice. The scales' crystals have lattices of their own, so even a pure metal's line can differ a little from the one that sets its scale.", "binding_energy_eV": {"Al 2p3/2": {"r²SCAN": 72.65, "RPBE": 72.64, "PBEsol": 72.64}}, "clean_face's_work_function_eV": {"r²SCAN": 4.07, "RPBE": 3.97, "PBEsol": 4.1}, "work_function_with_the_species_in_r²SCAN_eV": 2.79}, "lines": [{"line": "Cu 2p3/2", "atom": "Cu1", "which_is": "Cu in C5H7CuO2, bonded to O, and to 3 Al of the surface", "atoms_like_it_with_itself": 1, "bond_lengths_ang": {"O": [1.92], "surface Al": [2.4, 2.42, 2.51]}, "height_over_the_clean_face's_outermost_heavy_atom_ang": 1.7, "binding_energy_eV": {"r²SCAN": 933.02, "RPBE": 932.99, "PBEsol": 933.0}, "shifts": [{"from": "free Cu(hfac)(vtms)'s Cu bonded to 2 O and 2 C", "eV": {"r²SCAN": -2.59, "RPBE": -2.6, "PBEsol": -2.61}, "initial-state_part_in_r²SCAN_eV": 0.0, "final-state_part_in_r²SCAN_eV": -2.59}], "in_r²SCAN": {"bader_charge_without_and_with_the_hole_e": [-0.68, -0.19], "species'_gain_of_bader_electrons_with_the_hole": 0.56, "correction_for_the_hole's_images_already_included_eV": 0.0}}, {"line": "O 1s", "atom": "O2", "which_is": "O in C5H7O2, bonded to C, and to Al of the surface", "atoms_like_it_with_itself": 2, "bond_lengths_ang": {"C": [1.28], "surface Al": [1.83]}, "height_over_the_clean_face's_outermost_heavy_atom_ang": 2.1, "binding_energy_eV": {"r²SCAN": 531.79, "RPBE": 531.65, "PBEsol": 531.83}, "shifts": [{"from": "free H2O's O bonded to 2 H", "eV": {"r²SCAN": -4.04, "RPBE": -4.28, "PBEsol": -3.97}, "initial-state_part_in_r²SCAN_eV": 0.94, "final-state_part_in_r²SCAN_eV": -4.98}], "in_r²SCAN": {"bader_charge_without_and_with_the_hole_e": [-1.39, -0.85], "species'_gain_of_bader_electrons_with_the_hole": 0.76, "correction_for_the_hole's_images_already_included_eV": 0.0}}, {"line": "C 1s", "atom": "C3", "which_is": "C in C5H7O2, bonded to O and 2 C", "atoms_like_it_with_itself": 2, "bond_lengths_ang": {"O": [1.28], "C": [1.4, 1.49]}, "height_over_the_clean_face's_outermost_heavy_atom_ang": 3.2, "binding_energy_eV": {"r²SCAN": 285.74, "RPBE": 285.59, "PBEsol": 285.75}, "shifts": [{"from": "free CH4's C bonded to 4 H", "eV": {"r²SCAN": -1.03, "RPBE": -1.29, "PBEsol": -0.99}, "initial-state_part_in_r²SCAN_eV": 4.15, "final-state_part_in_r²SCAN_eV": -5.18}], "in_r²SCAN": {"bader_charge_without_and_with_the_hole_e": [0.72, -0.46], "species'_gain_of_bader_electrons_with_the_hole": 1.16, "correction_for_the_hole's_images_already_included_eV": 0.0}}, {"line": "O 1s", "atom": "O4", "which_is": "O in C5H7CuO2, bonded to C and Cu", "atoms_like_it_with_itself": 1, "bond_lengths_ang": {"C": [1.26], "Cu": [1.92]}, "height_over_the_clean_face's_outermost_heavy_atom_ang": 3.5, "binding_energy_eV": {"r²SCAN": 531.59, "RPBE": 531.46, "PBEsol": 531.62}, "shifts": [{"from": "free H2O's O bonded to 2 H", "eV": {"r²SCAN": -4.24, "RPBE": -4.47, "PBEsol": -4.18}, "initial-state_part_in_r²SCAN_eV": 0.78, "final-state_part_in_r²SCAN_eV": -5.02}], "in_r²SCAN": {"bader_charge_without_and_with_the_hole_e": [-1.21, -0.76], "species'_gain_of_bader_electrons_with_the_hole": 0.92, "correction_for_the_hole's_images_already_included_eV": 0.0}}, {"line": "C 1s", "atom": "C5", "which_is": "C in C5H7CuO2, bonded to 3 H and C", "atoms_like_it_with_itself": 2, "bond_lengths_ang": {"H": [1.09, 1.09, 1.1], "C": [1.49]}, "height_over_the_clean_face's_outermost_heavy_atom_ang": 3.5, "binding_energy_eV": {"r²SCAN": 285.53, "RPBE": 285.43, "PBEsol": 285.42}, "shifts": [{"from": "free CH4's C bonded to 4 H", "eV": {"r²SCAN": -1.24, "RPBE": -1.44, "PBEsol": -1.32}, "initial-state_part_in_r²SCAN_eV": 1.63, "final-state_part_in_r²SCAN_eV": -2.87}], "in_r²SCAN": {"bader_charge_without_and_with_the_hole_e": [-0.01, -1.15], "species'_gain_of_bader_electrons_with_the_hole": 0.69, "correction_for_the_hole's_images_already_included_eV": -0.02}}, {"line": "C 1s", "atom": "C6", "which_is": "C in C5H7O2, bonded to H and 2 C", "atoms_like_it_with_itself": 1, "bond_lengths_ang": {"H": [1.08], "C": [1.4, 1.4]}, "height_over_the_clean_face's_outermost_heavy_atom_ang": 3.7, "binding_energy_eV": {"r²SCAN": 284.38, "RPBE": 284.26, "PBEsol": 284.37}, "shifts": [{"from": "free CH4's C bonded to 4 H", "eV": {"r²SCAN": -2.39, "RPBE": -2.62, "PBEsol": -2.37}, "initial-state_part_in_r²SCAN_eV": 1.44, "final-state_part_in_r²SCAN_eV": -3.83}], "in_r²SCAN": {"bader_charge_without_and_with_the_hole_e": [0.08, -1.27], "species'_gain_of_bader_electrons_with_the_hole": 0.89, "correction_for_the_hole's_images_already_included_eV": -0.01}}, {"line": "O 1s", "atom": "O7", "which_is": "O in C5H7CuO2, bonded to C, and to Al of the surface", "atoms_like_it_with_itself": 1, "bond_lengths_ang": {"C": [1.29], "surface Al": [1.86]}, "height_over_the_clean_face's_outermost_heavy_atom_ang": 2.2, "binding_energy_eV": {"r²SCAN": 532.03, "RPBE": 531.89, "PBEsol": 532.06}, "shifts": [{"from": "free H2O's O bonded to 2 H", "eV": {"r²SCAN": -3.8, "RPBE": -4.05, "PBEsol": -3.74}, "initial-state_part_in_r²SCAN_eV": 1.14, "final-state_part_in_r²SCAN_eV": -4.94}], "in_r²SCAN": {"bader_charge_without_and_with_the_hole_e": [-1.39, -0.85], "species'_gain_of_bader_electrons_with_the_hole": 0.74, "correction_for_the_hole's_images_already_included_eV": 0.0}}, {"line": "C 1s", "atom": "C8", "which_is": "C in C5H7CuO2, bonded to O and 2 C", "atoms_like_it_with_itself": 2, "bond_lengths_ang": {"O": [1.26], "C": [1.41, 1.51]}, "height_over_the_clean_face's_outermost_heavy_atom_ang": 4.5, "doubt": "The hole draws much of an electron from the slab, although it lies over 4 Å above the surface. That state may be weak in a spectrum, whose main line would then lie higher.", "binding_energy_eV": {"r²SCAN": 286.03, "RPBE": 285.86, "PBEsol": 286.02}, "shifts": [{"from": "free CH4's C bonded to 4 H", "eV": {"r²SCAN": -0.75, "RPBE": -1.01, "PBEsol": -0.72}, "initial-state_part_in_r²SCAN_eV": 4.01, "final-state_part_in_r²SCAN_eV": -4.76}], "in_r²SCAN": {"bader_charge_without_and_with_the_hole_e": [0.82, -0.38], "species'_gain_of_bader_electrons_with_the_hole": 1.1, "range_of_the_like_atoms'_initial-state_shifts_from_this_one_eV": [0.0, 0.11], "correction_for_the_hole's_images_already_included_eV": 0.0}}, {"line": "Al 2p3/2", "atom": "Al9", "which_is": "surface Al bonded to 8 Al, and to O of the species", "atoms_like_it_with_itself": 2, "bond_lengths_ang": {"Al": "2.77 to 3.01", "species O": [1.83]}, "height_over_the_clean_face's_outermost_heavy_atom_ang": 0.3, "binding_energy_eV": {"r²SCAN": 73.15, "RPBE": 73.15, "PBEsol": 73.13}, "shifts": [{"from": "the substrate's own line", "eV": {"r²SCAN": 0.5, "RPBE": 0.51, "PBEsol": 0.49}, "initial-state_part_in_r²SCAN_eV": 0.37, "final-state_part_in_r²SCAN_eV": 0.13}], "in_r²SCAN": {"bader_charge_without_and_with_the_hole_e": [0.74, -0.49], "correction_for_the_hole's_images_already_included_eV": 0.0}}, {"line": "Al 2p3/2", "atom": "Al10", "which_is": "surface Al bonded to 9 Al, and to Cu of the species", "atoms_like_it_with_itself": 3, "bond_lengths_ang": {"Al": "2.73 to 3.00", "species Cu": [2.4]}, "height_over_the_clean_face's_outermost_heavy_atom_ang": -0.1, "binding_energy_eV": {"r²SCAN": 72.43, "RPBE": 72.48, "PBEsol": 72.49}, "shifts": [{"from": "the substrate's own line", "eV": {"r²SCAN": -0.22, "RPBE": -0.17, "PBEsol": -0.15}, "initial-state_part_in_r²SCAN_eV": -0.19, "final-state_part_in_r²SCAN_eV": -0.03}], "in_r²SCAN": {"bader_charge_without_and_with_the_hole_e": [0.28, -1.4], "range_of_the_like_atoms'_initial-state_shifts_from_this_one_eV": [-0.06, 0.16], "correction_for_the_hole's_images_already_included_eV": 0.0}}, {"line": "Al 2p3/2", "atom": "Al11", "which_is": "surface Al bonded to 6 Al, and to O of the species", "atoms_like_it_with_itself": 1, "bond_lengths_ang": {"Al": [2.83, 2.85, 2.85, 2.87, 2.88, 2.88], "species O": [1.86]}, "height_over_the_clean_face's_outermost_heavy_atom_ang": 0.3, "binding_energy_eV": {"r²SCAN": 73.25, "RPBE": 73.25, "PBEsol": 73.24}, "shifts": [{"from": "the substrate's own line", "eV": {"r²SCAN": 0.6, "RPBE": 0.61, "PBEsol": 0.59}, "initial-state_part_in_r²SCAN_eV": 0.5, "final-state_part_in_r²SCAN_eV": 0.1}], "in_r²SCAN": {"bader_charge_without_and_with_the_hole_e": [0.76, -0.38], "correction_for_the_hole's_images_already_included_eV": 0.0}}], "agreement_of_the_functionals": {"shifts_whose_sign_they_agree_on": 11, "shifts_whose_sign_they_disagree_on": 0, "their_mean_span": "0.19 eV, or 10% of the shifts' mean size"}, "clean_face's_top_atoms'_binding_energies_in_r²SCAN_eV": ["Al bonded to 9 Al, 0.0 Å deep: 72.58", "Al bonded to 12 Al, 2.3 Å deep: 72.63"], "structure": {"about": "In Å, with z along the outward normal. The atoms with lines are numbered, and the rest of the species and the slab's nearest atoms follow.", "cell_ang": [[11.281, 0.0, 0.0], [-5.641, 9.77, 0.0], [0.0, 0.0, 24.0]], "atoms": ["Cu1 0.00 0.00 0.00", "O2 -2.99 -2.02 0.41", "C3 -2.47 -1.57 1.49", "O4 0.52 0.06 1.84", "C5 -0.04 4.55 1.79", "C6 -2.66 -0.26 1.97", "O7 -0.03 2.57 0.46", "C8 0.64 0.89 2.79", "Al9 -4.31 0.55 -1.44", "Al10 1.48 0.55 -1.81", "Al11 -0.05 2.95 -1.36", "C 0.11 3.07 1.64", "C 0.42 2.28 2.74", "C 1.07 0.29 4.10", "H 0.03 4.86 2.83", "H 0.73 5.06 1.20", "H -1.00 4.86 1.37", "H 0.54 2.81 3.68", "H 1.20 1.03 4.89", "H 2.01 -0.25 3.95", "H 0.33 -0.45 4.42", "C -3.56 2.07 2.03", "C -3.49 0.72 1.42", "O -4.22 0.53 0.39", "C -1.63 -2.53 2.26", "H -2.99 2.15 2.95", "H -3.17 2.80 1.30", "H -4.60 2.35 2.21", "H -2.14 0.00 2.88", "H -1.30 -2.14 3.22", "H -0.74 -2.77 1.65", "H -2.17 -3.47 2.39", "Al -2.89 -1.96 -1.42", "Al -1.52 0.52 -1.80", "Al -0.02 -1.90 -1.63", "Al 2.81 1.36 -4.06", "Al 4.22 0.52 -1.76", "Al 1.37 -1.10 -4.01", "Al 2.80 2.99 -1.75", "Al -0.03 1.38 -3.99", "Al 2.80 -1.93 -1.72", "Al -5.68 3.00 -1.75", "Al 1.35 5.38 -1.78", "Al -2.87 3.00 -1.79", "Al -1.45 5.40 -1.75", "Al -5.71 -1.93 -1.77", "Al -4.23 -1.08 -3.97", "Al -5.65 1.33 -4.02", "Al -2.88 1.34 -4.04", "Al -1.42 3.78 -4.02", "Al 1.37 3.77 -4.02", "Al -7.07 5.42 -1.74"]}, "run_times": ["the ground state of a slab in VASP, in PBEsol and then RPBE and then r²SCAN (93 atoms): 846 s on 16 vCPUs (Intel Xeon).", "a core hole of a slab in VASP, in PBEsol and then RPBE and then r²SCAN, 11 runs (93 atoms): 622 to 2,067 s each on 16 vCPUs (AMD EPYC, Intel Xeon)."]}